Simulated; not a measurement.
{"formula": "Ra2SrV2O8", "space_group": "R3m", "property": "refractive index and optical absorption", "method": {"name": "r²SCAN by independent particles, moved to HSE06's gap, without excitons, local fields, phonons or spin–orbit coupling", "program": "dft", "known_error": "In our tests on 54 crystals with direct gaps over 1.2 eV, it missed the refractive index measured below the gap by 3% on average, while Abbe numbers were about a quarter too high, and absorption near the edge was often only half the measured."}, "notes": ["The onsets share the error of HSE06's gap. In our tests on 35 oxides of early transition metals to which it gave over 4 eV, HSE06's gap was always wider than the measured one, mostly an edge of absorption, by 1.0 eV on average.", "Coordinates of k are in the reciprocal axes of the conventional cell.", "The remaining notes are on the crystal's structure and ground state.", "Nearly all the compounds of Ra from which the hull is built are copies of like elements' compounds, so a missing competing phase is likelier than usual.", "In our tests on thirteen oxides of pentavalent V, the gap in r²SCAN was from 13% narrower than the measured one to 30% wider, and more often wider."], "values": {"refractive_index_at_long_wavelengths": 1.96, "electronic_permittivity": 3.82, "refractive_index_at_589_nm": 2.0, "refractive_index_at_589_nm_by_polarisation": {"across c": 1.99, "along c": 2.01}, "birefringence_at_long_wavelengths": 0.016, "birefringence_at_589_nm": 0.018, "abbe_number": 34, "onset_of_direct_absorption_at_1_per_μm_eV": 5.36, "onset_above_band_gap_eV": 0.03, "onset_of_direct_absorption_at_10_per_μm_eV": 5.46, "direct_absorption_at_589_nm_per_μm": 0, "efficiency_of_an_ideal_solar_cell_0.5_μm_thick_by_direct_absorption_percent": 0.0}, "structure": {"cell": {"a": 5.81, "c": 21.346}, "sites": [["Ra", "3a", 0, 0, 0], ["Ra", "3a", 0, 0, 0.205], ["Sr", "3a", 0, 0, 0.4123], ["V", "3a", 0, 0, 0.6136], ["V", "3a", 0, 0, 0.7953], ["O", "3a", 0, 0, 0.5331], ["O", "3a", 0, 0, 0.8746], ["O", "9b", 0.1609, 0.8391, 0.7692], ["O", "9b", 0.1738, 0.8262, 0.3087]], "relaxed_in": "r²SCAN", "starting_structure": "a guess, made by putting other elements into another crystal's structure, with its cell estimated from like compounds, by learned potentials and a fit to DFT's volumes"}, "ground_state": {"method": "r²SCAN", "program": "dft", "energy_above_hull_meV_per_atom": 24, "magnetic_order": "none"}, "notes_on_the_results": {"notes": ["Every transition is moved up by 1.19 eV, which makes the least direct gap 5.36 eV, as in HSE06. The band gap in HSE06 is 5.33 eV, and without phonons nothing is absorbed between the two.", "The transition across r²SCAN's least direct gap, at the zone-boundary point k = (0.5, 0, 0.5), is weak: its Kane energy 2|p|²/m is 0.45 eV, as a mean over polarisations (0.19 across c and 0.97 along c). The first transition at that point whose mean Kane energy is 1 eV or more lies 2.10 eV higher.", "The polarisations' onsets lie close together: their spread, from where one reaches 1 per μm to where all do, is 0.01 eV.", "Up to 12 eV, the mean ε₂, smoothed by 0.1 eV, has peaks of 5.1 at 6.0 eV, 4.7 at 7.5 eV and 6.6 at 8.9 eV."]}, "run_times": {"this_property": ["HSE06 single point with band energies (13 atoms, 25 k-points, bands at 4 k-points): 18 s on 16 vCPUs (Intel Xeon).", "r²SCAN single point with independent-particle optics, 2 runs (13 atoms, 108 k-points): 37 s (1 k-point for the optics, 50 empty bands) and 8.2 min (69 empty bands, k·p interpolation between the k-points) on 4 vCPUs (Intel Xeon).", "Together these used 40 vCPU-minutes."]}}